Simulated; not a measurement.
{"formula": "Zr5Al3C", "space_group": "P6_3/mcm", "property": "electron–phonon coupling and superconductivity", "method": {"name": "Harmonic phonons and their coupling to the electrons by linear response in r²SCAN, without spin–orbit coupling, and then the isotropic Eliashberg equations, with an assumed μ* of 0.13, the conventional value (arXiv:cond-mat/9604124), which we take at the phonons' root mean square energy", "program": "dft", "known_error": "In our tests on 39 superconductors it gave 0.3 to 5.5 times the measured transition temperature, and typically 1.3 times, on 20 its λ was typically 1.5 times the value inferred from experiment, and a few metals that hardly superconduct, or don't, got transitions of up to 12 K."}, "notes": ["The mesh of phonons stands for a supercell 17 Å wide. The electrons' smearing of 0.4 eV, with which the phonons were calculated, can hide a weak charge-density wave. For the sums over the Fermi surface, the phonons and their coupling were interpolated onto a much denser mesh.", "Our own script gets the gap at 0 K, which is Δ and not 2Δ, from the isotropic transition by Mitrović's fit, the coherence length from that gap, and the penetration depth from λ and the plasma energy, as means over directions for a crystal without defects."], "structure": {"cell": {"a": 8.317, "c": 5.628}, "sites": [["Zr", "4d", "1/3", "2/3", 0], ["Zr", "6g", 0.223, 0, 0.25], ["Al", "6g", 0.5992, 0, 0.25], ["C", "2b", 0, 0, 0]], "relaxed_in": "r²SCAN", "starting_structure": "a calculated one from the Materials Project"}, "values": {"electron_phonon_coupling_lambda": 1.2, "lambda_by_the_element_that_moves": {"Zr": 0.87, "Al": 0.3, "C": 0.02}, "three_lowest_branches_share_of_lambda_percent": 56, "most_strongly_coupled_share_of_the_zone_that_gives_half_of_lambda_percent": 32, "superconducting_temperature_K": 6.4, "superconducting_temperature_at_other_mu_star_K": {"0.10": 7.7, "0.16": 5.4}, "superconducting_temperature_anisotropic_K": 7.9, "superconducting_temperature_by_mcmillans_formula_K": 6.8, "superconducting_temperature_by_allen_and_dynes_formula_K": 7.4, "superconducting_gap_meV": 1.1, "gap_spread_percent": 110, "london_penetration_depth_nm": 84, "coherence_length_nm": 30, "sommerfeld_coefficient_with_phonon_enhancement_mJ_per_K2_per_mol_of_formula_units": 32, "states_of_both_spins_at_fermi_level_per_eV_per_atom": 0.69, "plasma_energy_eV": 3.5, "root_mean_square_fermi_speed_1e6_m_per_s": 0.36, "coupling_weighted_logarithmic_mean_phonon_energy_meV": 7.4, "coupling_weighted_root_mean_square_phonon_energy_meV": 15, "lambda_times_mean_square_phonon_energy_meV2": 280, "phonon_energy_below_which_half_of_lambda_lies_meV": 5.8, "highest_phonon_energy_meV": 81}, "ground_state": {"method": "r²SCAN", "program": "dft", "energy_above_hull_meV_per_atom": 61, "magnetic_order": "none"}, "notes_on_the_results": {"notes": ["The anisotropic transition temperature is from equations that let the gap vary over the Fermi surface, and follow the density of states away from the Fermi level. At a quarter of that temperature, the middle 90% of the states at the Fermi level have gaps of 0.55 to 1.86 meV, a spread of 112% of their mean.", "With an eighth of the points on the mesh for the Fermi surface, λ comes out 6% lower, and the transition 0.6 K lower. That is usually mostly the coarser mesh's own error, and no error bar. The full mesh's density of states is within 3% of the converged one. There were 2 runs, in which the phonons' mesh, the k-points and the Fermi surface's mesh stood for supercells of the following widths. At 11, 34 and 90 Å, the softest phonons depended much on their interpolation, and λ was 1.23. The run at 17, 33 and 100 Å gave this result. Correcting the interpolated phonons on a finer mesh of k-points moves λ by 24%, so it is rougher than usual."]}, "run_times": {"this_property": ["r²SCAN single point, 2 runs (18 atoms): 10 s (36 k-points) and 20 s (324 k-points) on 4 vCPUs (AMD EPYC).", "r²SCAN relaxation (18 atoms, 175 k-points, 5 steps): 11 s on 16 vCPUs (AMD EPYC).", "r²SCAN DFPT electron–phonon coupling with its ground state, Boltzmann resistivity and Eliashberg equations, 2 runs (18 atoms): 6.4 h (6×6×6 k-mesh, 2×2×2 q-mesh, 16×16×16 fine k- and q-mesh) and 10 h (96 k-points, 12-point q-mesh, 2,592-point fine k- and q-mesh) on 60 vCPUs (Intel Xeon).", "Together these used 986 vCPU-hours."]}}